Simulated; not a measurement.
{"formula": "Y2Se3", "space_group": "Fddd", "property": "point defect", "of": {"defect": "O on Se's site", "site": ["Se", "16e", 0.368, 0.125, 0.125]}, "method": {"name": "DD-RSH-CAM supercell at one k-point, with the atoms held where r²SCAN+rVV10 left them after a search in PBEsol, and corrected for its size", "program": "VASP 6.6.1, with our DFT code for the band gap and the permittivities, and pydefect 0.10.1 for the correction"}, "notes": ["Charges from +2 to −2 were calculated, in a supercell of 60 atoms whose images lie 11.5 Å apart. There, at one mean-value k-point, away from Γ, VASP relaxed 18 defect structures with PBEsol, and then, with r²SCAN+rVV10, the best at each charge that the defect held. A relaxation stops, often at its first step in the second functional, once it is predicted to gain under 4 meV more in the first or 8 meV in the second, and that gain is counted. One that runs out of steps may have up to 50 meV left. The size correction (after Kumagai and Oba) uses a static permittivity of 14.3 to 15.1 by axis. Of two sites it is on the one that is lowest at a charge of 0, by 0.26 eV in PBEsol. Its other charges were started only there, and on another site its levels may differ.", "An electron that might trap itself beside it wasn't sought. Only the nearest neighbours are listed, so longer bonds may be left out.", "The remaining notes are on the crystal's structure and ground state.", "The gap in r²SCAN+rVV10 is typically 20 to 30% too narrow, by our tests."], "values": {"host_band_gap_eV": 2.43, "stable_charges": [0], "transition_levels": []}, "structure": {"origin_choice": 2, "cell": {"a": 8.176, "b": 11.46, "c": 24.404}, "sites": [["Y", "16g", 0.125, 0.125, 0.0409], ["Y", "16g", 0.125, 0.125, 0.3779], ["Se", "16e", 0.368, 0.125, 0.125], ["Se", "32h", 0.1178, 0.3729, 0.2063]], "relaxed_in": "r²SCAN+rVV10", "starting_structure": "a calculated one from the Materials Project"}, "ground_state": {"method": "r²SCAN+rVV10", "program": "our DFT code", "energy_above_hull_meV_per_atom": 0, "magnetic_order": "none"}, "notes_on_the_results": {"notes": ["VASP then ran DD-RSH-CAM on one of the defect's structures and on the perfect cell, with the atoms held. Those are the states that were stable in r²SCAN or might become so, and the hybrid hasn't tested any other charge. The valence-band top is the perfect cell's highest level, moved by r²SCAN's step from its k-point to the true top, and the gap of 2.4 eV is DD-RSH-CAM's by our DFT code. DD-RSH-CAM's share of exact exchange falls from 100% at short range to 16% at long range, which is the inverse of the crystal's electronic permittivity, and is half way between at 0.4 Å.", "The defect is neutral at every Fermi level, with no level found in the gap. No positive state was found to be stable in the gap. No negative state was found to be stable in the gap.", "Counting from the valence-band top, the study from r²SCAN+rVV10's energies, in HSE06's gap of 2.1 eV, has no level in the gap.", "At a charge of 0, it has 3 Y at 2.20 Å, where Se had 4 Y at 2.86 Å (of which 1 Y is now 3.79 Å away), and lies 0.9 Å off the site."], "on_the_method": {"known_error": "This sort of defect wasn't checked systematically, but donors' levels deeper than 0.1 eV were 0.4 eV from measured ones on average, and anion vacancies' 0.2 eV."}}, "run_times": {"this_property": ["Our DFT code, r²SCAN DFPT permittivity and Born charges with their ground state (20 atoms, 32 k-points, further k-points of its own for the field's response): 87 s on 16 vCPUs (AMD EPYC).", "Our DFT code, RPA@r²SCAN dielectric matrix at one q-point with its ground state (20 atoms, 2 k-points, 2,385 empty bands, 100 eV screening cutoff): 1.7 min on 16 vCPUs (AMD EPYC).", "Our DFT code, DD-RSH-CAM single point (20 atoms, 25 k-points): 2.8 min on 32 vCPUs (AMD EPYC).", "Our DFT code, DD-RSH-CAM's screened stand-in single point with band energies (20 atoms, 25 k-points, bands at 1 k-point): 3.0 min on 32 vCPUs (AMD EPYC).", "Our DFT code, r²SCAN single point (20 atoms, 25 k-points): 19 s on 4 vCPUs (AMD EPYC).", "Our DFT code, r²SCAN single point (20 atoms, 96 k-points): 13 s on 16 vCPUs (AMD EPYC).", "Our DFT code, r²SCAN single point with band energies (20 atoms, 25 k-points, bands at 33 k-points): 14 s on 16 vCPUs (AMD EPYC).", "Our DFT code, r²SCAN single point with band energies (20 atoms, 25 k-points, bands at 8 k-points): 22 s on 4 vCPUs (AMD EPYC).", "Our DFT code, HSE06 single point with band energies (20 atoms, 25 k-points, bands at 1 k-point): 2.8 min on 32 vCPUs (AMD EPYC).", "Our DFT code, r²SCAN single point with band energies (20 atoms, 32 k-points, bands at 4 k-points): 20 s on 4 vCPUs (AMD EPYC).", "Our DFT code, r²SCAN DFPT Γ-point phonons, permittivity and Born charges with their ground state (20 atoms, 32 k-points, further k-points of its own for the field's response): 2.4 min on 16 vCPUs (AMD EPYC).", "pydefect, finite-size charge corrections, 14 runs: 2 to 3 s each on 4 vCPUs (AMD EPYC), summing to 34 s.", "Its runs, timed or not, include those on the perfect crystal, and the semilocal search for the defect's structures."]}}